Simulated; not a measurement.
{"formula": "K3MoF6", "space_group": "Fm-3m", "property": "electronic permittivity and Born charges", "method": {"name": "HSE06 perturbation theory, with the ions held, on the structure from r²SCAN+U (U = 2.7 eV on Mo), in its magnetic order", "program": "dft", "known_error": "In our tests of HSE06 on 15 magnetic insulators, beside four in which it gave no value or didn't finish, the electronic permittivity was typically 6% from the measured one, and no crystal's mean error was much over 10%, except in two compounds of Eu, whose values were 20 and 51% too high, but no tested crystal had a moment on a 4d or 5d metal."}, "notes": ["The indices and the reflectance, at normal incidence, hold well below the gap and above the vibrations, and the polarisability is by Clausius and Mossotti's relation.", "Tensors have x along a and y in the plane of a and b, and a Born tensor is that of the atom at its site's listed position, with a row for each direction of the field. An element's sites are numbered in the structure's order.", "The remaining notes are on the crystal's structure and ground state.", "A real form can lie above another if it is made at high pressure or temperature. DFT can also misrank two forms, as r²SCAN puts rutile above anatase, and hcp Co above bcc.", "The gap in r²SCAN+U may be too narrow, but a U on Mo or W can also open a gap in a crystal that is really a metal.", "r²SCAN+U can choose the wrong magnetic order, or give one to a crystal that really has none."], "caution": "Some of these results are doubtful; see the notes after them.", "structure": {"cell": {"a": 9.019}, "sites": [["K", "4a", 0, 0, 0], ["K", "8c", 0.25, 0.25, 0.25], ["Mo", "4b", 0.5, 0.5, 0.5], ["F", "24e", 0.2724, 0, 0]], "relaxed_in": "r²SCAN+U (U = 2.7 eV on Mo)", "starting_structure": "a calculated one from the Materials Project"}, "values": {"electronic_permittivity": 1.98, "refractive_index": 1.41, "principal_refractive_indices": [1.408, 1.408, 1.408], "birefringence": 0.0, "reflectance_below_the_gap": 0.029, "electronic_polarisability_Å3_per_formula_unit": 10.8, "electronic_permittivity_tensor": [[1.98, 0, 0], [0, 1.98, 0], [0, 0, 1.98]], "born_charges_e": [{"site": "K1", "mean": 1.25}, {"site": "K2", "mean": 1.19}, {"site": "Mo", "mean": 2.91}, {"site": "F", "mean": -1.09, "tensor": [[-1.83, 0, 0], [0, -0.72, 0], [0, 0, -0.72]]}]}, "ground_state": {"method": "r²SCAN+U", "program": "dft", "energy_above_hull_meV_per_atom": 55, "magnetic_order": "ferromagnetic", "kind_of_order_is_decided_in_this_method": false}, "repeats": [{"of": "the electrons' response", "report": ["Electronic permittivity: no result. "]}], "notes_on_the_results": {"notes": ["The structure's stability wasn't tested in HSE06. In r²SCAN+U a vibration at Γ is imaginary, at 105i cm⁻¹.", "The remaining notes are on the crystal's structure and ground state.", "The crystal lies 55 meV per atom above another structure of this formula, one from our own calculations in space group P2_1/c.", "The magnetic order is undecided, since the lowest states are too close to rank with confidence.", "The gap depends on the order: in r²SCAN+U and on the same k-points, another state, with opposed spins and no net moment, has a gap that is 0.08 eV wider."]}, "run_times": {"this_property": ["HSE06 single point (10 atoms, 16 k-points, spin-polarised): 8 s on 16 vCPUs (AMD EPYC).", "HSE06 DFPT permittivity and Born charges with their ground state (10 atoms, 16 k-points, further k-points of its own for the field's response, spin-polarised): 60 s on 16 vCPUs (AMD EPYC).", "Together these used 18 vCPU-minutes."]}}